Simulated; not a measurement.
{"formula": "TaRu5Ga4", "space_group": "P4/mmm", "property": "orbital make-up of the electronic states", "method": {"name": "r²SCAN, with Löwdin's projections of the states", "program": "our DFT code", "known_error": "In our tests on 61 crystals, our DFT code and VASP agreed within 0.05 eV on a centre and 1 point on a share nine times in ten, but another choice of orbitals often changes a share by 10 to 60% of itself, and typically moves a centre by 0.1 eV, or by 0.3 for an early metal's d and 0.7 for a metal's p."}, "notes": ["Our DFT code projects the states on free atoms' orbitals, made orthogonal by Löwdin's method, and our own script averages over energy, so counts and shares are approximate.", "A shell's centre is the mean energy of the middle 80% of its filled states, over all its element's atoms, and its marks are the means around their 10% and 90% points. Its count includes its share of the bonds, so a formally empty shell has one too.", "Energies are from the Fermi level, and states are counted down to −12 eV, or −17 for Ta 5d, Ga 4s and Ga 4p. A shell may have gaps between its marks, so its centre is a mean and needn't be a level. Weight in a distant band can pull a mark far out, and the centre too.", "Densities of states are of both spins, and are converged to about 5%, except beside narrow peaks and in dips. Those at the Fermi level are averaged over about 0.1 eV, so beside a steep edge they take in its tail.", "The rest of the states lies in shells that aren't named, such as most elements' outer s, or in no orbital, as between the atoms. Most metals' empty p shells aren't projected on, so their neighbours' counts and shares take in part of that weight.", "These states are calculated without spin–orbit coupling, which would split Ta 5d."], "caution": "The crystal's structure or ground state is in some doubt; see the notes after the results.", "structure": {"cell": {"a": 3.062, "c": 14.918}, "sites": [["Ta", "1a", 0, 0, 0], ["Ru", "1d", 0.5, 0.5, 0.5], ["Ru", "2h", 0.5, 0.5, 0.1031], ["Ru", "2h", 0.5, 0.5, 0.3008], ["Ga", "2g", 0, 0, 0.2075], ["Ga", "2g", 0, 0, 0.4017]], "relaxed_in": "r²SCAN", "starting_structure": "a calculated one from the Alexandria database"}, "values": {"filled_shells": {"Ta 5d": {"electrons_per_atom": 3.7, "centre_eV": -3.66, "lower_mark_eV": -5.5, "upper_mark_eV": -1.6}, "Ru 4d": {"electrons_per_atom": 7.4, "centre_eV": -2.37, "lower_mark_eV": -5.1, "upper_mark_eV": -0.5}, "Ga 4s": {"electrons_per_atom": 1.0, "centre_eV": -7.5, "lower_mark_eV": -9.6, "upper_mark_eV": -4.5}, "Ga 4p": {"electrons_per_atom": 2.0, "centre_eV": -3.98, "lower_mark_eV": -7.9, "upper_mark_eV": -1.2}}, "states_at_the_fermi_level_per_eV_per_atom": 0.55, "mean_states_per_eV_per_atom_in_ranges_from_the_fermi_level": {"−1.5 to 0 eV": 0.98, "−0.3 to 0 eV": 0.69, "0 to 0.3 eV": 0.37, "0 to 1.5 eV": 0.38}, "shares_at_the_fermi_level_percent": {"Ru 4d": 85, "Ga 4p": 8, "Ta 5d": 2, "Ga 4s": 1, "the rest": 4}, "states_at_the_fermi_level_per_eV_per_atom_of_its_element": {"Ta 5d": 0.12, "Ru 4d": 0.92, "Ga 4s": 0.008, "Ga 4p": 0.12}}, "ground_state": {"method": "r²SCAN", "program": "our DFT code", "energy_above_hull_meV_per_atom": 57, "magnetic_order": "ferromagnetic", "kind_of_order_is_decided_in_this_method": false}, "notes_on_the_results": {"notes": ["Within 1.5 eV of the Fermi level the density of states, per eV and atom and averaged over about 0.1 eV, is highest (1.30) at −1.30 eV. Within 1.5 eV of the Fermi level it is lowest (0.25) at +0.40 eV.", "The remaining notes are on the crystal's structure and ground state.", "The magnetic order is undecided, since the lowest states are too close to rank with confidence. DFT often gives a metal weak moments that the real one lacks, so this one's may not be real."]}, "run_times": {"this_property": ["Our DFT code, r²SCAN single point with density of states, 2 runs (10 atoms, 2,205-point k-mesh for the density of states, spin-polarised): 54 s (432 k-points) and 73 s (1,156 k-points) on 16 vCPUs (AMD EPYC)."]}}